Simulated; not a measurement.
{"formula": "Sr3Sc(BO3)3", "space_group": "R-3", "property": "Seebeck coefficient against doping and temperature", "of": {"carriers": "holes"}, "method": {"name": "Boltzmann equation at a constant relaxation time, on r²SCAN's bands with spin–orbit coupling", "program": "The DFT code and BoltzTraP2 26.3.1", "known_error": "In our only tests with gaps over 1 eV in r²SCAN, on three oxides and TiCoSb, whose gaps reach 2.2 eV, it fell short of all 14 measured coefficients, typically by a third."}, "notes": ["BoltzTraP2 interpolated the bands from 39 k-points that symmetry leaves distinct, and misses further points near the edges by about 3 meV.", "Each mass is that of one parabolic band with as many holes and the same conductivity or Seebeck coefficient.", "The values without an axis are for grains of all orientations side by side.", "While one sign of carrier conducts, the coefficient depends on how the relaxation time changes with energy, and not on its length. The second set of values has scattering in proportion to the density of states, which in doped crystals missed measurements by more, nearly always falling short, and sometimes had the wrong sign.", "Doping only moves the Fermi level in the static crystal's bands, which is crude at 10²¹ per cm³. Phonon drag and polarons are left out, and whether the crystal can be so doped or so heated isn't calculated.", "The remaining notes are on the crystal's structure and ground state.", "The gap in r²SCAN is typically 20 to 30% too narrow, by our tests."], "caution": "Some of these results are doubtful; see the notes after them.", "structure": {"cell": {"a": 12.119, "c": 9.193}, "sites": [["Sr", "18f", 0.0404, 0.4709, 0.3088], ["Sc", "3a", 0, 0, 0], ["Sc", "3b", 0, 0, 0.5], ["B", "18f", 0.0569, 0.1931, 0.2333], ["O", "18f", 0.006, 0.2646, 0.1857], ["O", "18f", 0.0338, 0.8788, 0.1394], ["O", "18f", 0.0526, 0.1645, 0.3799]], "relaxed_in": "r²SCAN", "starting_structure": "a measured one from the Crystallography Open Database"}, "values": {"net_doping_per_cm3": [1e+18, 1e+19, 1e+20, 1e+21], "seebeck_coefficient_microvolt_per_K": {"300 K": [774, 575, 376, 174], "600 K": [810, 612, 413, 212], "900 K": [837, 639, 440, 240]}, "seebeck_coefficient_with_scattering_by_density_of_states_microvolt_per_K": {"300 K": [777, 578, 380, 180], "600 K": [808, 610, 411, 209], "900 K": [834, 636, 437, 237]}, "seebeck_coefficient_by_axis_microvolt_per_K": {"a": {"300 K": [781, 583, 384, 184], "600 K": [819, 620, 422, 221], "900 K": [842, 644, 445, 245]}, "c": {"300 K": [765, 566, 367, 163], "600 K": [800, 601, 402, 201], "900 K": [830, 631, 433, 233]}}, "conductivity_over_relaxation_time_1e18_per_ohm_m_s": {"300 K": [0.003, 0.03, 0.3, 2.8], "600 K": [0.002, 0.02, 0.2, 1.9], "900 K": [0.0014, 0.014, 0.14, 1.3]}, "conductivity_over_relaxation_time_by_axis_1e18_per_ohm_m_s": {"a": {"300 K": [0.0024, 0.024, 0.24, 2.2], "600 K": [0.0017, 0.017, 0.17, 1.6], "900 K": [0.0013, 0.013, 0.12, 1.2]}, "c": {"300 K": [0.0043, 0.043, 0.42, 3.9], "600 K": [0.0026, 0.026, 0.26, 2.4], "900 K": [0.0018, 0.018, 0.17, 1.6]}}, "fermi_level_below_the_valence_band_top_eV": {"300 K": [-0.19, -0.13, -0.07, 0.0], "600 K": [-0.42, -0.3, -0.18, -0.05], "900 K": [-0.66, -0.48, -0.3, -0.12]}, "conductivity_mass_in_electron_masses": {"300 K": [9.3, 9.3, 9.4, 10], "600 K": [14, 14, 14, 15], "900 K": [20, 20, 20, 21]}, "seebeck_mass_in_electron_masses": {"300 K": [8.8, 8.7, 8.6, 7.6], "600 K": [5.8, 5.8, 5.8, 5.3], "900 K": [4.8, 4.8, 4.7, 4.5]}, "highest_power_factor_over_relaxation_time_1e10_W_per_m_K2_s": {"300 K": 8.6, "600 K": 8.4, "900 K": 7.7}, "doping_at_that_power_factor_per_cm3": {"300 K": 8e+20, "600 K": 1e+21, "900 K": 1e+21}, "seebeck_coefficient_at_that_power_factor_microvolt_per_K": {"300 K": 192, "600 K": 212, "900 K": 240}, "gap_of_these_bands_eV": 5.3}, "ground_state": {"method": "r²SCAN", "program": "dft", "energy_above_hull_meV_per_atom": 0, "magnetic_order": "none"}, "notes_on_the_results": {"notes": ["The holes are so heavy that they may hop rather than move in bands, which the calculation assumes.", "The bands have a gap of 5.30 eV, against a gap of 5.30 eV without spin–orbit coupling.", "Within 0.3 eV of their top, the valence bands have maxima at the zone-boundary point k = (0, 1, 0.5) (one valley), at the zone-boundary point k = (0, 1, 0.5) (one valley, 0.02 eV lower), at Γ (one valley, 0.06 eV lower), at Γ (one valley, 0.09 eV lower) and further off at other points. Here k is in the reciprocal axes of the conventional cell. Valleys with a barrier of under 15 meV between them count as one.", "The highest power factor is sought among the dopings of 10¹⁷ to 10²¹ per cm³ that give the coefficient the carriers' own sign, and leave the Fermi level within 0.5 eV of the gap. At 600 and 900 K it is still rising at one of those limits."]}, "run_times": {"this_property": ["r²SCAN+SOC single point with band energies, 2 runs (32 atoms, 3×3×3 k-mesh): 29 s (bands at 19 k-points) and 47 s (bands at 56 k-points) on 16 vCPUs (AMD EPYC).", "BoltzTraP2, band interpolation and Boltzmann transport (32 atoms, 24 bands, 39 irreducible k-points): 7 s on 4 vCPUs (AMD EPYC).", "BoltzTraP2, band interpolation and search for valleys (32 atoms, 24 bands, 39 irreducible k-points): 3 s on 4 vCPUs (AMD EPYC).", "Together these used 21 vCPU-minutes."]}}